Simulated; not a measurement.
{"formula": "Sr2Pa(SH)S4", "space_group": "Cmc2_1", "property": "spin–orbit splittings at the band edges", "method": {"name": "r²SCAN with spin–orbit coupling", "program": "dft", "known_error": "In our tests on 11 semiconductors with no atom heavier than tellurium, r²SCAN's split-off energies were typically 5% under the measured ones (in Carrier and Wei, arXiv:cond-mat/0403409), while its gaps are usually too narrow, and its spin splittings have had only one test against measurement (Sakano et al., arXiv:1205.3005)."}, "notes": ["The bands, and so the gap, were made self-consistent with spin–orbit coupling, with no atom moved.", "Coordinates of k are in the reciprocal axes of the conventional cell.", "The remaining notes are on the crystal's structure and ground state.", "Few compounds of Pa have been made, so a missing competing phase is likelier than usual.", "The gap in r²SCAN is typically 20 to 30% too narrow, by our tests.", "With spin–orbit coupling a gap in r²SCAN is usually too narrow, so it needn't be nearer the real one than the gap without."], "caution": "Some of these results are doubtful; see the notes after them.", "values": {"r²SCAN_gap_without_the_coupling_eV": 1.75, "r²SCAN_gap_with_the_coupling_eV": 1.52, "valence_top_at": "Γ", "conduction_bottom_at": "near k = (0.5, 0.17, 0.33)", "valence_spin_splitting_meV": 0, "valence_spin_splitting_coefficient_α_eV_Å": 0.09, "conduction_spin_splitting_meV": 2, "conduction_spin_splitting_coefficient_α_eV_Å": "under 0.05"}, "structure": {"cell": {"a": 4.117, "b": 17.076, "c": 12.152}, "sites": [["Sr", "4a", 0, 0.1068, 0], ["Sr", "4a", 0, 0.1245, 0.3579], ["Pa", "4a", 0, 0.1955, 0.664], ["H", "4a", 0, 0.4728, 0.2934], ["S", "4a", 0, 0.0538, 0.6276], ["S", "4a", 0, 0.2891, 0.0178], ["S", "4a", 0, 0.3059, 0.3093], ["S", "4a", 0, 0.3507, 0.6739], ["S", "4a", 0, 0.4992, 0.8974]], "relaxed_in": "r²SCAN", "starting_structure": "a calculated one from the Alexandria database"}, "ground_state": {"method": "r²SCAN", "program": "dft", "energy_above_hull_meV_per_atom": 0, "magnetic_order": "none"}, "notes_on_the_results": {"notes": ["Without the coupling, the valence edge at Γ has three levels within 196 meV. With it, the second pair of levels there lies 141 meV lower than the first, and the third 242 meV lower. The closest fit to one threefold level has a split-off energy of 116 meV. That doesn't count as a value, since without the coupling another level lies only 104 meV beyond them, and may be among those pairs.", "Without the coupling, the conduction edge isn't a threefold level that lies clear of the other bands, so it gets no split-off energy.", "Spins at the valence edge: the band's two branches lie within 1 meV of each other. Near Γ they part by 2αk, with a linear coefficient α of 0.09 eV Å along [1 0 0] and next to nothing across it. The spins keep mostly to one axis, along [0 1 0]. Their component along it makes up 98% of their squared length, with each direction of k weighted by its splitting squared. Rashba's pattern makes up 35% of the spins' squared length, with the same weights.", "Spins at the conduction edge: the band's two branches lie 2.5 meV apart. The edge lies 0.150 Å⁻¹ from the zone-boundary point k = (0.5, 0.5, 0.5), where time reversal makes them meet, and under 1 meV lower than the band there. Near that point they have no splitting that is linear in k, or one with a coefficient under 0.05 eV Å. The fit gives about 0.015, which is too small to be resolved here."]}, "run_times": {"this_property": ["r²SCAN+SOC single point with band energies (18 atoms, 24 k-points, with a search for the band edges over many further k-points): 2.8 min on 16 vCPUs (Intel Xeon)."]}}